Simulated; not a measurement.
{"formula": "Ba2LaCu3O7", "space_group": "P4mm", "property": "orbital make-up of the electronic states", "method": {"name": "r²SCAN, with Löwdin's projections of the states", "program": "our DFT code", "known_error": "In our tests on 61 crystals, our DFT code and VASP agreed within 0.05 eV on a centre and 1 point on a share nine times in ten, but another choice of orbitals often changes a share by 10 to 60% of itself, and typically moves a centre by 0.1 eV, or by 0.3 for an early metal's d and 0.7 for a metal's p."}, "notes": ["Our DFT code projects the states on free atoms' orbitals, made orthogonal by Löwdin's method, and our own script averages over energy, so counts and shares are approximate.", "A shell's centre is the mean energy of the middle 80% of its filled states, over all its element's atoms, and its marks are the means around their 10% and 90% points. Its count includes its share of the bonds, so a formally empty shell has one too.", "What a shell has below the lowest energy that is counted, as in the 2s bands of N, O and F, is left out, so its count can be short.", "Energies are from the Fermi level, and states are counted down to −12 eV, or −17 for Ba 5p. A shell may have gaps between its marks, so its centre is a mean and needn't be a level. Weight in a distant band can pull a mark far out, and the centre too.", "Densities of states are of both spins, and are converged to about 5%, except beside narrow peaks and in dips. Those at the Fermi level are averaged over about 0.1 eV, so beside a steep edge they take in its tail.", "The rest of the states lies in shells that aren't named, such as most elements' outer s, or in no orbital, as between the atoms. Most metals' empty p shells aren't projected on, so their neighbours' counts and shares take in part of that weight.", "The empty d shell of Ba is projected on for the shares, and not for the counts.", "The d shells of Ba and La are wide enough to take in part of the neighbours' states, so their weight in the filled states and at the Fermi level can be too high.", "The f shell of La is empty in the free atom, so its count is mixed in from other states, and its weight in the filled states and at the Fermi level depends much on the projection.", "These states are calculated without spin–orbit coupling, which would split Ba 5p.", "The remaining notes are on the crystal's structure and ground state.", "Without a U, r²SCAN can turn an insulating oxide or halide with moments into a metal.", "r²SCAN can give a metal moments that are too large, or that the real one lacks, and can choose the wrong order."], "caution": "The crystal's structure or ground state is in some doubt; see the notes after the results.", "structure": {"cell": {"a": 3.944, "c": 11.549}, "sites": [["Ba", "1a", 0, 0, 0], ["Ba", "1a", 0, 0, 0.3342], ["La", "1a", 0, 0, 0.6643], ["Cu", "1b", 0.5, 0.5, 0.1608], ["Cu", "1b", 0.5, 0.5, 0.5161], ["Cu", "1b", 0.5, 0.5, 0.8201], ["O", "1b", 0.5, 0.5, 0.9909], ["O", "2c", 0.5, 0, 0.184], ["O", "2c", 0.5, 0, 0.5202], ["O", "2c", 0.5, 0, 0.7917]], "relaxed_in": "r²SCAN", "starting_structure": "a calculated one from the Materials Project"}, "values": {"filled_shells": {"Ba 5p": {"electrons_per_atom": 5.9, "centre_eV": -11.06, "lower_mark_eV": -11.6, "upper_mark_eV": -9.6}, "La 5d": {"electrons_per_atom": 1.2, "centre_eV": -3.52, "lower_mark_eV": -5.7, "upper_mark_eV": -1.7}, "La 4f": {"electrons_per_atom": 0.3, "centre_eV": -2.28, "lower_mark_eV": -4.8, "upper_mark_eV": -1.1}, "Cu 3d": {"electrons_per_atom": 9.2, "centre_eV": -3.11, "lower_mark_eV": -4.9, "upper_mark_eV": -1.2}, "O 2p": {"electrons_per_atom": 5.1, "centre_eV": -2.71, "lower_mark_eV": -5.3, "upper_mark_eV": -0.9}}, "states_at_the_fermi_level_per_eV_per_atom": 0.095, "mean_states_per_eV_per_atom_in_ranges_from_the_fermi_level": {"−1.5 to 0 eV": 0.85, "−0.3 to 0 eV": 0.12, "0 to 0.3 eV": 0.1, "0 to 1.5 eV": 0.18}, "shares_at_the_fermi_level_percent": {"O 2p": 51, "Cu 3d": 40, "Ba 5d": 1, "the rest": 8}, "states_at_the_fermi_level_per_eV_per_atom_of_its_element": {"Ba 5d": 0.006, "La 5d": 0.002, "La 4f": 0.003, "Cu 3d": 0.16, "O 2p": 0.091}}, "ground_state": {"method": "r²SCAN", "program": "our DFT code", "energy_above_hull_meV_per_atom": 52, "magnetic_order": "antiferromagnetic"}, "notes_on_the_results": {"notes": ["Within 1.5 eV of the Fermi level the density of states, per eV and atom and averaged over about 0.1 eV, is highest (1.83) at −1.20 eV. It stays above half of that from −1.98 to −0.83 eV, which reaches beyond those 1.5 eV. Within 1.5 eV of the Fermi level it is lowest (0.095) at the Fermi level.", "The remaining notes are on the crystal's structure and ground state.", "Another structure of this formula, one from the Materials Project in space group Pmmm, lies 46 meV per atom below the crystal."]}, "run_times": {"this_property": ["Our DFT code, r²SCAN single point with density of states, 2 runs (26 atoms, 147 k-points, 864-point k-mesh for the density of states, spin-polarised): 5.7 to 8.4 min each on 16 vCPUs (Intel Xeon).", "Of these, the runs added for the analysis of the shells (methods run: r²SCAN) used 2.2 vCPU-hours.", "Of these, the runs added for the analysis of the Fermi level (methods run: r²SCAN) used 91 vCPU-minutes.", "A calculation may also rest on runs that weren't added for it."]}}